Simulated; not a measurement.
{"formula": "AgMo(SO4)2", "space_group": "C2/m", "property": "lattice thermal conductivity", "of": {"temperature_K": 300}, "method": {"name": "the phonons' Boltzmann equation with three-phonon, four-phonon and isotope scattering but none by spins, and wave-like tunnelling between branches, on forces from r²SCAN+U", "program": "The DFT code, phono3py 4.13 and FourPhonon 1.3, with our own scripts for the force constants", "known_error": "In our tests near 300 K, some in PBEsol, crystals that were too anharmonic for this method or had imaginary modes came out at 0.3 to 4 times the measured value."}, "notes": ["The crystal is taken as perfectly ordered, and any mixing of its elements on one kind of site, as in a solid solution, would usually lower the conductivity, and greatly if their masses differ widely.", "The forces are those of the ferromagnetic state that was calculated, at 0 K. Heat that the spins carry is left out, and so is their scattering of phonons. That scattering would lower the lattice's part, above all where the spins are disordered. In our test at 300 K, MnF₂, MnO and MnTe, and NiO and Fe₂O₃ with a U, came out at 0.7 to 1.4 times their measured conductivities, but Cr₂O₃ at 3.4 times.", "An element's sites are numbered in the order in which the structure lists them.", "Wavevectors q are in the reciprocal axes of the conventional cell.", "The remaining notes are on the crystal's structure and ground state.", "The gap in r²SCAN+U may be too narrow, but a U on Mo or W can also open a gap in a crystal that is really a metal.", "r²SCAN+U can choose the wrong magnetic order, or give one to a crystal that really has none."], "caution": "Some of these results are doubtful; see the notes after them.", "structure": {"cell": {"a": 8.202, "b": 5.314, "c": 7.383, "beta": 90.06}, "sites": [["Ag", "2a", 0, 0, 0], ["Mo", "2c", 0, 0, 0.5], ["S", "4i", 0.3588, 0, 0.7225], ["O", "4i", 0.2504, 0, 0.5619], ["O", "4i", 0.2762, 0, 0.8947], ["O", "8j", 0.0334, 0.2725, 0.2914]], "relaxed_in": "r²SCAN+U (U = 2.7 eV on Mo)", "starting_structure": "a calculated one from the Alexandria database"}, "values": {"conductivity_W_per_m_K": null}, "ground_state": {"method": "r²SCAN+U", "program": "dft", "energy_above_hull_meV_per_atom": 0, "magnetic_order": "ferromagnetic", "kind_of_order_is_decided_in_this_method": false}, "notes_on_the_results": {"notes": ["The conductivity isn't settled, since the calculation gives its phonons a mean width of 16.3% of their frequencies, counting none as over 100%, which is too wide for the method, whose limit is 8%. That width may be the method's error, since the crystal has stiff bonds, with phonons up to 1280 cm⁻¹, and where such bonds swing, as in a molecular ion, this method can overstate four-phonon scattering. Without four-phonon scattering, whose calculated rates are unsure once they are so high, the mean width would be 4.9%. The fitted force constants give no imaginary phonon.", "The solution itself came to 0.88 W/(m K), as a mean over directions. That and the figures below may be far off, and count as no values. In our tests, crystals that were too anharmonic mostly came out at 0.4 to 0.9 times their measured conductivities, but CuI at 4 times. The force constants were fitted to the forces in 58 randomly displaced supercells, with Born charges found by perturbation theory with PBEsol+U, on the crystal as relaxed in that, with a U of 4.38 eV on Mo.", "By direction, the solution came to 0.83 W/(m K) along a, 1.26 along b and 0.55 along c, and its principal values are 0.52, 0.86 and 1.26. The lowest lies 18° from c.", "The heat capacity is 2.05 MJ/(m³ K). In displacements as large as classical thermal motion's, the cubic forces are 13% of the harmonic ones. The strongest bonds set that figure, which says little of a loosely held atom. Over all the modes, most of which carry little heat, the phonons' widths are on average 16.3% of their frequencies, and would be 4.9% without four-phonon scattering. Four-phonon collisions make 36% of the scattering of those that carry the heat.", "Half of the heat is carried by phonons below 119 cm⁻¹, and nine tenths below 344, in a spectrum that reaches 1280 and whose widest gap runs from 684 to 973. Half is carried by free paths of over 0.95 nm, in modes that hold 6.8% of the heat capacity. Half is carried by phonons that are faster than 1.9 km/s, and half by those that live longer than 0.49 ps. These medians follow whichever modes still carry the heat, so more scattering can raise them. Those figures are of the mean over directions. In the worst one, half of the heat is carried by modes that hold 1.7% of the heat capacity, and the carriers' velocities have a median component that way of 1.0 km/s, and their lifetimes a median of 0.55 ps. In the best, those are 4.1%, 1.7 km/s and 0.49 ps.", "By frequency, in steps of 100 cm⁻¹ from zero, the shares of the heat are 46, 19, 19, 9, 1 and 1%, with 5% above 600. By branch, counted from the lowest at each wavevector, the first 6 carry 12, 18, 6, 4, 4 and 4%, and the other 30 together 52%.", "These are the 8 modes with the largest shares of the heat on this mesh of 630 wavevectors, each with its number of equivalent wavevectors, its frequency, speed and lifetime, and their joint share: branch 2 at q = (0, 1/9, 0), ×2, 20 cm⁻¹, 3.2 km/s, 13 ps, 4.0%; branch 2 at q = (0, 1/9, 1/7), ×4, 22 cm⁻¹, 2.4 km/s, 8.3 ps, 2.5%; branch 1 at q = (0, 1/9, 0), ×2, 15 cm⁻¹, 2.3 km/s, 14 ps, 2.3%; branch 3 at q = (1/5, 0, 0), ×2, 34 cm⁻¹, 4.3 km/s, 1.9 ps, 1.3%; branch 2 at q = (1/5, 1/9, 0), ×4, 28 cm⁻¹, 2.4 km/s, 3.6 ps, 1.2%; branch 1 at q = (1/5, 1/9, 0), ×4, 22 cm⁻¹, 2.2 km/s, 3.8 ps, 1.1%; branch 2 at q = (1/5, 1/9, 1/7), ×4, 32 cm⁻¹, 2.4 km/s, 3.7 ps, 1.1%; branch 1 at q = (0, 1/9, 1/7), ×4, 19 cm⁻¹, 2.0 km/s, 4.3 ps, 1.0%. The modes nearest Γ also stand for the longer waves that the mesh misses, so their shares, and those of the lowest frequencies, depend on the mesh. The four-phonon rates are sampled at random, so the lifetime and share of a mode that is scattered mostly that way can be far off.", "It would be 63% higher without four-phonon scattering, the same with one isotope of each element, and 1% lower by relaxation times, which treat every collision as resisting the flow. Tunnelling between modes gives 47% of it, or 0.41 W/(m K), which is left out of the shares of the heat above. Our own correction for the longest sound waves, which phono3py's mesh samples poorly, gives 4% of the conductivity. In grains of 100 nm, whose walls scatter every phonon, it is 0.86 W/(m K), or 98% as much. That includes 0.41 W/(m K) of tunnelling, which was calculated again with the walls' scattering added to the modes' widths. Of the heat in those grains, tunnelling aside, half is carried below 131 cm⁻¹ and nine tenths below 347, and the lowest three branches carry 34%. With tunnelling, the conductivity within such a grain is 0.82 W/(m K) along a, 1.21 along b and 0.54 along c. Tunnelling isn't calculated again for the mean values without four-phonon scattering and with one isotope of each element, but is held at 0.41 W/(m K).", "By the fitted force constants, the lowest optical mode at Γ is 39 cm⁻¹, moving the atoms mostly along b, with 70% of its kinetic energy on Ag and 16% on O; and the lowest mode of the waves that double the cell, at q = (0, 0, 1/2), is 4 cm⁻¹, moving the atoms mostly along b, with 63% of its kinetic energy on Ag and 37% on O (27% on O3). Under 40 cm⁻¹ the fit can be off by tens of cm⁻¹, and can hide a weak instability. A mode can be low because its atoms are heavy, so these shares needn't show which atom is held most loosely.", "At 300 K its phonons are strongly damped. Heat then also shifts their frequencies, which is left out, and can change the value by a third or more. The widths and the four-phonon share may be too high, and the conductivity too low, since the crystal has stiff bonds, with phonons up to 1280 cm⁻¹, and where such bonds swing, as in a molecular ion, this method can overstate four-phonon scattering.", "Its harmonic spectrum, by frozen waves, leaves it unsettled whether any mode is imaginary. The lowest came out at 7i cm⁻¹ at q = (0, 0, 1/2).", "The remaining notes are on the crystal's structure and ground state.", "The crystal's relaxation began in space group P-3m1 with 12 atoms in the primitive cell, and didn't keep that symmetry.", "The magnetic order is undecided, since an order that lay near or below parallel spins in rougher runs has no final run on this structure."]}, "run_times": {"this_property": ["Drawing of randomly displaced supercells: 2 s on 4 vCPUs (AMD EPYC).", "r²SCAN+U single point, 62 runs (spin-polarised): from 15 s (96 atoms, 2 k-points) to 69 s (120 atoms, 2×2×2 k-mesh) on 16 vCPUs, summing to 29 min.", "PBEsol+U single point, 2 runs (spin-polarised): 17 s (24 atoms, 32 k-points) and 19 s (12 atoms, 240 k-points) on 4 vCPUs (AMD EPYC).", "PBEsol+U single point (24 atoms, 120 k-points, spin-polarised): 15 s on 16 vCPUs (AMD EPYC).", "PBEsol+U relaxation (24 atoms, 32 k-points, spin-polarised, 9 steps): 20 s on 16 vCPUs (AMD EPYC).", "PBEsol+U single point with band energies, 2 runs (12 atoms, 240 k-points, spin-polarised): 14 s (bands at 71 k-points) and 16 s (bands at 132 k-points) on 16 vCPUs (AMD EPYC).", "PBEsol+U DFPT permittivity and Born charges with their ground state (12 atoms, 63 k-points, further k-points of its own for the field's response, spin-polarised): 20 s on 16 vCPUs (AMD EPYC).", "phono3py and FourPhonon, phonon Boltzmann transport with three-phonon scattering and randomly sampled four-phonon processes, after a fit of force constants to given forces (12 atoms, 630 three-phonon q-points): 5.6 min on 16 vCPUs (AMD EPYC).", "Together these used 9.6 vCPU-hours."]}}